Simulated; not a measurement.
{"formula": "MgCo2V2O8", "space_group": "C2/m", "property": "lattice thermal conductivity", "of": {"temperature_K": 300}, "method": {"name": "the phonons' Boltzmann equation with three-phonon, four-phonon and isotope scattering but none by spins, and wave-like tunnelling between branches, on forces from r²SCAN+U", "program": "The DFT code, phono3py 4.13 and FourPhonon 1.3, with our own scripts for the force constants", "known_error": "In our test of r²SCAN near 300 K on 44 crystals that are bonded in three dimensions, it lay typically 13% above single crystals' measured values and 50% above polycrystals', and one in ten was off by a factor of 2. None of those was a metal or a magnet, or held hydrogen."}, "notes": ["The crystal is taken as perfectly ordered, and any mixing of its elements on one kind of site, as in a solid solution, would usually lower the conductivity, and greatly if their masses differ widely.", "The conductivity is a mean over directions, for the perfect lattice as it is at 0 K, whether or not that survives to this temperature.", "The force constants were fitted to the forces in 54 randomly displaced supercells, with Born charges found by perturbation theory with PBEsol+U, on the crystal as relaxed in that, with a U of 3.32 eV on Co and 2.4 eV on V.", "The forces are those of the antiferromagnetic state that was calculated, at 0 K. Heat that the spins carry is left out, and so is their scattering of phonons. That scattering would lower the lattice's part, above all where the spins are disordered. In our test at 300 K, MnF₂, MnO and MnTe, and NiO and Fe₂O₃ with a U, came out at 0.7 to 1.4 times their measured conductivities, but Cr₂O₃ at 3.4 times.", "The strongest bonds set the cubic forces' share, which says little of a loosely held atom.", "The carriers' medians are weighted by the heat that each mode carries, and that of the free path needn't be the product of the other two. These medians follow whichever modes still carry the heat, so more scattering can raise them.", "Branches are counted from the lowest at each wavevector.", "The phonons' mesh has 630 wavevectors, and a listed mode's share of the heat is that of all its equivalent wavevectors together. The modes nearest Γ also stand for the longer waves that the mesh misses, so their shares, and those of the lowest frequencies, depend on the mesh.", "Tunnelling between branches is in the conductivity, and is left out of the shares of the heat and of the medians.", "An element's sites are numbered in the order in which the structure lists them.", "The heat capacity and the diffusivity too are the vibrations' alone.", "Wavevectors q are in the reciprocal axes of the conventional cell.", "The remaining notes are on the crystal's structure and ground state.", "In our tests on oxides, the gap in r²SCAN with a U missed measured ones by 0.5 eV on average, and was about as often too wide as too narrow.", "r²SCAN+U can choose the wrong magnetic order, or give one to a crystal that really has none."], "caution": "The crystal's structure or ground state is in some doubt; see the notes after the results.", "structure": {"cell": {"a": 9.871, "b": 5.962, "c": 5.778, "beta": 122.76}, "sites": [["Mg", "2a", 0, 0, 0], ["Co", "4f", 0.25, 0.25, 0.5], ["V", "4i", 0.3771, 0, 0.1237], ["O", "4i", 0.2453, 0, 0.2503], ["O", "4i", 0.2647, 0, 0.7725], ["O", "8j", 0.0044, 0.2675, 0.7639]], "relaxed_in": "r²SCAN+U (U = 2.3 eV on Co and 1 eV on V)", "starting_structure": "a calculated one from the Materials Project"}, "values": {"conductivity_W_per_m_K": 7.2, "conductivity_by_axis_W_per_m_K": {"a": 7.4, "b": 6.6, "c": 7.9}, "principal_conductivities_W_per_m_K": [6.6, 7.2, 7.9], "isotopically_pure_conductivity_W_per_m_K": 7.2, "conductivity_in_100_nm_grains_W_per_m_K": 4.9, "conductivity_by_axis_within_one_100_nm_grain_W_per_m_K": {"a": 4.8, "b": 4.6, "c": 5.2}, "frequency_below_which_heat_is_carried_in_100_nm_grains_cm-1": {"50%": 97, "90%": 285}, "percent_of_heat_by_the_lowest_three_branches_in_100_nm_grains": 70, "lattice_thermal_diffusivity_mm2_per_s": 2.6, "isochoric_heat_capacity_MJ_per_m3_K": 2.78, "heat_carriers": {"median_free_path_nm": 35, "median_speed_km_per_s": 3.6, "median_lifetime_ps": 8.8, "percent_of_heat_capacity_that_carries_half_the_heat": 0.77}, "frequency_below_which_heat_is_carried_cm-1": {"50%": 75, "90%": 228}, "percent_of_heat_by_frequency_cm-1": {"0 to 50": 22, "50 to 100": 44, "100 to 150": 17, "150 to 200": 5, "200 to 250": 3, "250 to 300": 3, "300 to 350": 2, "over 350": 4}, "percent_of_heat_by_branch": {"1": 24, "2": 32, "3": 23, "4": 3, "5": 2, "6": 1, "7 to 39": 14}, "modes_that_carry_the_most_heat": [{"branch": 3, "at": "q = (1/5, 0, −1/9)", "equivalent_wavevectors": 2, "frequency_cm-1": 55, "speed_km_per_s": 7.1, "lifetime_ps": 42, "percent_of_heat": 4.8}, {"branch": 3, "at": "q = (0, 0, 1/9)", "equivalent_wavevectors": 2, "frequency_cm-1": 55, "speed_km_per_s": 7.1, "lifetime_ps": 23, "percent_of_heat": 2.6}, {"branch": 3, "at": "q = (0, 1/7, 0)", "equivalent_wavevectors": 2, "frequency_cm-1": 54, "speed_km_per_s": 6.6, "lifetime_ps": 21, "percent_of_heat": 2.5}, {"branch": 1, "at": "q = (1/5, 0, 0)", "equivalent_wavevectors": 2, "frequency_cm-1": 31, "speed_km_per_s": 3.9, "lifetime_ps": 70, "percent_of_heat": 2.5}, {"branch": 2, "at": "q = (1/5, 0, 0)", "equivalent_wavevectors": 2, "frequency_cm-1": 33, "speed_km_per_s": 4.0, "lifetime_ps": 53, "percent_of_heat": 2.0}, {"branch": 1, "at": "q = (1/5, 1/7, −1/9)", "equivalent_wavevectors": 4, "frequency_cm-1": 41, "speed_km_per_s": 3.7, "lifetime_ps": 35, "percent_of_heat": 2.0}, {"branch": 2, "at": "q = (0, 1/7, 0)", "equivalent_wavevectors": 2, "frequency_cm-1": 33, "speed_km_per_s": 4.0, "lifetime_ps": 43, "percent_of_heat": 1.9}, {"branch": 1, "at": "q = (0, 1/7, 1/9)", "equivalent_wavevectors": 4, "frequency_cm-1": 42, "speed_km_per_s": 3.8, "lifetime_ps": 26, "percent_of_heat": 1.6}], "heat_capacity_weighted_anharmonic_linewidth_percent_of_frequency": 1.9, "cubic_forces_at_classical_thermal_displacements_percent_of_harmonic": 15, "four_phonon_percent_of_heat_carrying_phonons_scattering": 4, "tunnelling_percent_of_conductivity": 5}, "ground_state": {"method": "r²SCAN+U", "program": "dft", "energy_above_hull_meV_per_atom": 19, "magnetic_order": "antiferromagnetic"}, "notes_on_the_results": {"notes": ["The direction of the lowest principal value lies along b.", "The conductivity would be 4% higher without four-phonon scattering, and 1% higher in the relaxation-time approximation.", "Our own correction for the longest sound waves, which phono3py's mesh samples poorly, gives 15% of the conductivity.", "The grains' walls are taken to scatter every phonon. The conductivity in grains includes 0.40 W/(m K) of tunnelling, which was calculated again with the walls' scattering added to the modes' widths. The values by axis within one grain include tunnelling.", "Tunnelling isn't calculated again for the mean values without four-phonon scattering and with one isotope of each element, but is held at 0.40 W/(m K).", "By the fitted force constants, the lowest optical mode at Γ is 124 cm⁻¹, moving the atoms mostly along a, with 93% of its kinetic energy on Co; and the lowest mode of the waves that double the cell, at q = (1, 0, 1/2), is 86 cm⁻¹, with 60% of its kinetic energy on Co, 23% on O (13% on O3) and 13% on V. A mode can be low because its atoms are heavy, so these shares needn't show which atom is held most loosely.", "A separate calculation of its harmonic spectrum, by frozen waves, found no imaginary mode at its own wavevectors.", "The remaining notes are on the crystal's structure and ground state.", "Learned potentials relaxed some other structures of this formula and put them higher, and DFT didn't calculate them, so one may still be lower."]}, "run_times": {"this_property": ["Drawing of randomly displaced supercells: 2 s on 4 vCPUs (AMD EPYC).", "r²SCAN+U single point, 58 runs (spin-polarised): from 27 s (104 atoms, 2 k-points) to 2.5 min (130 atoms, 2×2×2 k-mesh) on 16 vCPUs (AMD EPYC), summing to 67 min.", "PBEsol+U single point, 2 runs (26 atoms, 36 k-points, spin-polarised): 16 to 19 s each on 4 vCPUs (AMD EPYC).", "PBEsol+U single point (26 atoms, 140 k-points, spin-polarised): 19 s on 16 vCPUs (AMD EPYC).", "PBEsol+U search for the lowest filling of the orbitals (26 atoms, 12 k-points, spin-polarised, light settings): 2.2 min on 4 vCPUs (AMD EPYC).", "PBEsol+U relaxation (26 atoms, 36 k-points, spin-polarised, 6 steps): 14 s on 16 vCPUs (AMD EPYC).", "PBEsol+U single point with band energies, 2 runs (26 atoms, 140 k-points, spin-polarised): 27 s (bands at 37 k-points) and 28 s (bands at 98 k-points) on 16 vCPUs (AMD EPYC).", "PBEsol+U DFPT permittivity and Born charges with their ground state (26 atoms, 60 k-points, further k-points of its own for the field's response, spin-polarised): 3.8 min on 16 vCPUs (AMD EPYC).", "phono3py and FourPhonon, phonon Boltzmann transport with three-phonon scattering and randomly sampled four-phonon processes, after a fit of force constants to given forces (13 atoms, 630 three-phonon q-points): 6.8 min on 16 vCPUs (AMD EPYC).", "Together these used 21 vCPU-hours."]}}